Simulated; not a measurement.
{"formula": "Rb2Zn2AsP", "space_group": "P-6m2", "property": "point defect", "of": {"defect": "O on P's site"}, "method": {"name": "HSE06 supercell at one k-point, with the atoms held where r²SCAN+rVV10 left them after a search in PBEsol, and corrected for its size", "program": "VASP 6.6.1, with our DFT code for the band gap and the permittivities, our DFT code for the step to the valence-band top, and pydefect 0.10.1 for the correction", "known_error": "Twenty donors' levels were 0.13 eV from measured ones on average, but the eight deeper than 0.1 eV were 0.3 off and the worst 1.2. Any check of this hybrid's levels against measurement, here or in the notes, used r²SCAN's step from the supercell's highest filled level to the valence-band top. None was repeated with the hybrid's own step, which is used here. That step is calculated in our DFT code, and is taken to be the same in VASP."}, "notes": ["Charges from +1 to −1 were calculated, in a supercell of 54 atoms whose images lie 10.8 Å apart. There, at one mean-value k-point, away from Γ, VASP relaxed twelve defect structures with PBEsol, and then, with r²SCAN+rVV10, the best at each charge that the defect held. A relaxation stops, often at its first step in the second functional, once it is predicted to gain under 4 meV more in the first or 8 meV in the second, and that gain is counted. One that runs out of steps may have up to 50 meV left. The size correction (after Kumagai and Oba) uses a static permittivity of 6.7 to 13.0 by axis.", "Only the nearest neighbours are listed, so longer bonds may be left out."], "caution": "Some of these results are doubtful; see the notes after them.", "values": {"host_band_gap_eV": 1.18, "stable_charges": [1, 0], "further_charges_may_be_stable": true, "transition_levels": [{"charges": "+1/0", "above_valence_band_eV": null, "below_conduction_band_eV": null}]}, "structure": {"cell": {"a": 4.144, "c": 10.777}, "sites": [["Rb", "2g", 0, 0, 0.2472], ["Zn", "1c", "1/3", "2/3", 0], ["Zn", "1f", "2/3", "1/3", 0.5], ["As", "1d", "1/3", "2/3", 0.5], ["P", "1e", "2/3", "1/3", 0]], "relaxed_in": "r²SCAN+rVV10", "starting_structure": "a calculated one from the Open Quantum Materials Database"}, "ground_state": {"method": "r²SCAN+rVV10", "program": "our DFT code", "energy_above_hull_meV_per_atom": 7, "magnetic_order": "none"}, "notes_on_the_results": {"notes": ["VASP then ran HSE06 on four of the defect's structures and on the perfect cell, with the atoms held. Those are the states that were stable in r²SCAN or might become so, and the hybrid hasn't tested any other charge. The valence-band top is the perfect cell's highest level, moved by HSE06's own step from its k-point to the true top, and the gap of 1.2 eV is HSE06's by our DFT code. The step from the perfect cell's highest filled level to the valence-band top is 0.30 eV, by two HSE06 runs in our DFT code on r²SCAN+rVV10's structures: the perfect supercell at its one k-point, and the crystal's own cell on a k-mesh. Having only one k-point shifts that level, usually downwards through the exact exchange, and counting the step from it cancels that error.", "As the Fermi level rises through the gap, the defect's charge goes from +1 to 0. (+1/0) isn't settled: at a charge of 0, the study in r²SCAN, with self-interaction taken out, traps its electron, and the hybrid binds it less than that study does, and by under 0.6 eV if at all, on a structure from that study. It isn't known whether the defect can turn negative.", "Counting from the valence-band top, the study from r²SCAN+rVV10's energies, in the same gap, has (+1/0) at 0.85 eV. That study's energy at a charge of 0 isn't plain r²SCAN's, whose self-interaction tends to spread a carrier. The trapped electron's energy is taken from its orbital, as calculated in the same structure without that carrier. Not all of that study's levels are settled.", "At a charge of +1, it has 2 Zn at 1.96 Å, where P had 3 Zn at 2.39 Å (of which 1 Zn is now 3.72 Å away), and lies 0.6 Å off the site, and one Zn atom has moved 0.7 Å away from the defect's site.", "With self-interaction taken out, the study in r²SCAN traps an electron 0.33 eV from the conduction-band bottom, at a charge of 0. Methods can differ by half an eV or more on such a carrier, even on one structure.", "These further numbers aren't settled. A state at a charge of 0 isn't counted, since a carrier is bound less than in r²SCAN with its self-interaction taken out. If it is counted, then by HSE06's own states, at +1, 0 and −1, (+1/0) lies 0.07 eV below the conduction-band bottom.", "No starting structure put a second electron into the first one's distortion, so a state with two may lie lower than any here, which would deepen its level or add one.", "The remaining notes are on the crystal's structure and ground state.", "At its size, the gap in r²SCAN+rVV10 is typically 20 to 40% too narrow, by our tests, and can be under half the real one."]}, "run_times": {"this_property": ["Our DFT code, r²SCAN single point, 2 runs (6 atoms): 12 s (324 k-points) and 13 s (108 k-points) on 4 vCPUs (Intel Xeon).", "Our DFT code, r²SCAN single point with band energies, 3 runs (6 atoms): from 11 s (192 k-points, bands at 3 k-points) to 33 s (192 k-points, bands at 87 k-points) on 4 vCPUs (Intel Xeon), summing to 56 s.", "Our DFT code, HSE06 single point with band energies (6 atoms, 147 k-points, bands at 1 k-point): 38 s on 16 vCPUs (Intel Xeon).", "Our DFT code, r²SCAN DFPT Γ-point phonons, permittivity and Born charges with their ground state (6 atoms, 192 k-points, 3,200-point k-mesh for the density and further k-points of its own for the field's response): 1.7 min on 16 vCPUs (Intel Xeon).", "pydefect, finite-size charge corrections, 15 runs: 2 to 4 s each on 4 vCPUs, summing to 37 s.", "Our DFT code, HSE06 single point of the perfect supercell for the step to the valence-band top (54 atoms, 1 k-point): 23 s on 16 vCPUs (Intel Xeon).", "Our DFT code, HSE06 single point with band edges for the step to the valence-band top (6 atoms, 147 k-points): 13 s on 16 vCPUs (Intel Xeon).", "Its runs, timed or not, include those on the perfect crystal, and the semilocal search for the defect's structures."]}}